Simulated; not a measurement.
{"formula": "Ca2MnIr4Si3", "space_group": "P-4m2", "property": "Bader charges", "method": {"name": "r²SCAN, with Bader's analysis of the density", "program": "our DFT code", "known_error": "In our tests on over 100 crystals, our DFT code's and VASP's mean charges of an element differed by 0.01 e in the median, and by about 0.3 e at most, in perchlorates, where our DFT code's match a calculation with all the electrons."}, "notes": ["Sites are numbered by element in the order of the structure's list, and are given only where an element's atoms differ by 0.05 e or more.", "A Bader charge is not an oxidation state: in a salt it's usually smaller, and in an alloy it also counts how the atoms share the space.", "Our own script averages the atoms' charges, and gives any maximum of the density on a bond between two like atoms of a non-metal or metalloid to those atoms.", "Electrons between the atoms, as in an electride, count as an atom's unless the density has a maximum there.", "The values leave out spin–orbit coupling.", "The remaining notes are on the crystal's structure and ground state.", "r²SCAN can give a metal moments that are too large, or that the real one lacks, and can choose the wrong order."], "values": {"mean_charges_e": {"Ca": 1.43, "Mn": 0.77, "Ir": -1.7, "Si": 1.06}, "charges_of_unlike_sites_e": {"Ir1": -1.52, "Ir2": -1.53, "Ir3": -1.87, "Si1": 0.83, "Si2": 1.18}, "mean_basin_volumes_Å3": {"Ca": 12.5, "Mn": 11.6, "Ir": 24.6, "Si": 11.5}}, "structure": {"cell": {"a": 4.117, "c": 9.987}, "sites": [["Ca", "2g", 0, 0.5, 0.2515], ["Mn", "1a", 0, 0, 0], ["Ir", "1c", 0.5, 0.5, 0.5], ["Ir", "1d", 0, 0, 0.5], ["Ir", "2g", 0, 0.5, 0.865], ["Si", "1b", 0.5, 0.5, 0], ["Si", "2g", 0, 0.5, 0.6246]], "relaxed_in": "r²SCAN", "starting_structure": "a calculated one from the Alexandria database"}, "ground_state": {"method": "r²SCAN", "program": "our DFT code", "energy_above_hull_meV_per_atom": 0, "magnetic_order": "antiferromagnetic"}, "run_times": {"this_property": ["Our DFT code, r²SCAN single point with Bader charges (20 atoms, 294 k-points, spin-polarised): 1.9 min on 16 vCPUs (Intel Xeon)."]}}